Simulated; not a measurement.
{"formula": "Y(CH3ON)2(HCO2)3", "space_group": "C2", "property": "effective masses", "method": {"name": "r²SCAN without spin–orbit coupling or phonons, as the bare bands' conductivity masses, averaged over each edge's carriers at 300 K", "program": "The DFT code and BoltzTraP2 26.3.1"}, "notes": ["A carrier's mass is the harmonic mean over directions.", "The distance to the next band is the least at one k-point, among the states within 0.1 eV of the edge.", "Coordinates of k are in the reciprocal axes of the conventional cell.", "The remaining notes are on the crystal's structure and ground state.", "Another structure of this formula may hold other molecules, as an isomer does, and then isn't a form of the same compound.", "The gap in r²SCAN is typically 20 to 30% too narrow, by our tests."], "caution": "Some of these results are doubtful; see the notes after them.", "structure": {"cell": {"a": 11.301, "b": 7.071, "c": 6.531, "beta": 108.93}, "sites": [["N", "4c", 0.1508, 0, 0.9696], ["H", "2a", 0, 0.6018, 0], ["H", "4c", 0.0125, 0.9773, 0.6817], ["H", "4c", 0.1246, 0.1366, 0.9737], ["H", "4c", 0.1884, 0.1495, 0.3896], ["H", "4c", 0.2189, 0.9413, 0.0968], ["Y", "2b", 0, 0.5179, 0.5], ["C", "2a", 0, 0.4473, 0], ["C", "4c", 0.089, 0.9001, 0.799], ["C", "4c", 0.2394, 0.2207, 0.5432], ["O", "4c", 0.0037, 0.3637, 0.8316], ["O", "4c", 0.1123, 0.7326, 0.7672], ["O", "4c", 0.147, 0.6871, 0.3706], ["O", "4c", 0.1767, 0.3313, 0.6202]], "relaxed_in": "r²SCAN", "starting_structure": "a measured one from the Crystallography Open Database"}, "values": {"electron_mass_mₑ": 7.8, "electron_masses_by_direction_mₑ": {"along b": 3.4, "at 4° from c": 18, "at 4° from the normal to the bc plane": 26}, "electron_density_of_states_mass_mₑ": 11, "effective_density_of_conduction_states_at_300_K_per_cm3": 8.7e+20, "conduction_bottom_at": "near k = (0.01, 0.55, 0.48)", "distance_to_the_next_conduction_band_eV": 0.05, "hole_mass_mₑ": 5.1, "hole_masses_by_direction_mₑ": {"at 13° from the normal to the ab plane": 2.6, "along b": 8.9, "at 13° from a": 12}, "hole_density_of_states_mass_mₑ": 5.2, "effective_density_of_valence_states_at_300_K_per_cm3": 3e+20, "valence_top_at": "zone-boundary point k = (1, 0, −0.5)", "distance_to_the_next_valence_band_eV": 0.06}, "ground_state": {"method": "r²SCAN", "program": "dft", "energy_above_hull_meV_per_atom": 121, "magnetic_order": "none"}, "notes_on_the_results": {"notes": ["The remaining notes are on the crystal's structure and ground state.", "Another structure of this formula, a measured one (COD 1562659) in space group C222_1, lies 6 meV per atom below the crystal."], "on_the_method": {"known_error": "We have no test on bands as narrow as its electrons' and holes', whose masses depend strongly on the functional, and whose real carriers often hop as small polarons."}}, "run_times": {"this_property": ["r²SCAN single point with band energies, 5 runs (25 atoms, 48 k-points): from 9 s (bands at 66 k-points) to 24 s (bands at 320 k-points) on 16 vCPUs (AMD EPYC), summing to 79 s.", "r²SCAN single point with band energies (25 atoms, 48 k-points, bands at 1 k-point): 14 s on 4 vCPUs (AMD EPYC).", "BoltzTraP2, band interpolation and Boltzmann transport (25 atoms, 8 bands, 354 irreducible k-points): 5 s on 4 vCPUs (AMD EPYC).", "Together these used 22 vCPU-minutes."]}}